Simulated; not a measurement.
{"formula": "Pb2CoNpO8", "space_group": "Cmmm", "property": "effective masses", "method": {"name": "r²SCAN without spin–orbit coupling or phonons, as the bare bands' conductivity masses, averaged over each edge's carriers at 300 K", "program": "The DFT code and BoltzTraP2 26.3.1"}, "notes": ["A carrier's mass is the harmonic mean over directions.", "The distance to the next band is the least at one k-point, among the states within 0.1 eV of the edge.", "The masses are averaged over magnetic domains.", "The moments are held in their order, which a real crystal may have lost at 300 K. Another order, even of nearly the same energy, can halve or double a heavy mass.", "In reality an actinide's 5f bands are much changed by spin–orbit coupling and by correlation, which are left out, so the figures for any edge that is made of them are only a rough guide.", "The remaining notes are on the crystal's structure and ground state.", "A partly filled 5f shell has several states in r²SCAN, and a calculation can end in one that is up to 0.1 eV per atom above the lowest, with another gap and another ranking of the magnetic orders.", "The ground state's moments on neptunium are the spins alone, without the orbital moments that spin–orbit coupling brings. The real moments on neptunium, and their order, may be quite different, or they may vanish.", "r²SCAN puts the filled 5f levels of neptunium too high and the empty ones too low, so the real gap may be much wider than r²SCAN's, as it was by 1.5 to 2 eV in our tests of three dioxides.", "r²SCAN can choose the wrong magnetic order, or give one to a crystal that really has none."], "caution": "Some of these results are doubtful; see the notes after them.", "values": {"electron_mass_mₑ": 1.7, "electron_masses_by_direction_mₑ": {"along c": 0.82, "along b": 3.4, "along a": 4.4}, "electron_density_of_states_mass_mₑ": 4.8, "effective_density_of_conduction_states_at_300_K_per_cm3": 2.6e+20, "distance_to_the_next_conduction_band_of_its_spin_eV": 0.01, "hole_mass_mₑ": 16, "hole_masses_by_direction_mₑ": {"along c": 8.6, "along a": 26, "along b": 27}, "hole_density_of_states_mass_mₑ": 10, "effective_density_of_valence_states_at_300_K_per_cm3": 8e+20, "distance_to_the_next_valence_band_of_its_spin_eV": 0.12}, "structure": {"cell": {"a": 6.995, "b": 7.077, "c": 6.498}, "sites": [["Pb", "4k", 0, 0, 0.2402], ["Co", "2b", 0.5, 0, 0], ["Np", "2c", 0.5, 0, 0.5], ["O", "4g", 0.2115, 0, 0], ["O", "4h", 0.194, 0, 0.5], ["O", "8n", 0, 0.3148, 0.2608]], "relaxed_in": "r²SCAN", "starting_structure": "a calculated one from the Alexandria database"}, "ground_state": {"method": "r²SCAN", "program": "dft", "energy_above_hull_meV_per_atom": 117, "magnetic_order": "antiferromagnetic"}, "notes_on_the_results": {"notes": ["The gap of these bands, 0.48 eV, is well under HSE06's, 1.90, so their edges may be other states than the real ones, or have other shapes.", "The real crystal may be a metal, without these band edges.", "The magnetic cell is twice as large as the crystal's primitive cell. That folds the bands, so the next band can be the same one, brought from another wavevector."], "on_the_method": {"known_error": "We have no test on magnets or on bands as narrow as its holes', whose masses depend strongly on the functional, and whose real carriers often hop as small polarons."}}, "run_times": {"this_property": ["r²SCAN single point with band energies, 7 runs (24 atoms, 128 k-points, spin-polarised): from 70 s (bands at 1 k-point) to 3.8 min (bands at 257 k-points) on 16 vCPUs, summing to 16 min.", "BoltzTraP2, band interpolation and Boltzmann transport (24 atoms, 12 bands, 617 irreducible k-points): 23 s on 4 vCPUs (AMD EPYC).", "Together these used 4.4 vCPU-hours."]}}